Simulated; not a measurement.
{"formula": "Ba2NiIr", "space_group": "R3m", "property": "magnetic ground state among collinear orders", "method": {"name": "r²SCAN+rVV10", "program": "dft", "known_error": "On metals of V to Ni other than oxides and halides in our tests, it told rightly whether a magnet has a net moment or is an antiferromagnet in 82 of 96, made strong magnets' net moments 14% too large on average, and gave moments to 13 of 22 that have no magnetic order. Its competing phases and elements may have used any of our builds. Put on one zero, their energies agreed within 0.13 meV per atom in nine of ten, but about one magnetic run in fifty ended in another state."}, "notes": ["The moments are spins alone, and a site's is that within a sphere whose radius is about 0.4 of its atom's shortest bond.", "A label such as Ba1 counts that element's sites, in the structure's order.", "The values with spin–orbit coupling rest on a further run, with no atom moved and the spins started along c. All the others leave it out.", "The polarisation is averaged over about 0.1 eV.", "r²SCAN+rVV10 can give a metal moments that are too large, or that the real one lacks, and can choose the wrong order."], "caution": "Some of these results are doubtful; see the notes after them.", "structure": {"cell": {"a": 4.25, "c": 25.338}, "sites": [["Ba", "3a", 0, 0, 0], ["Ba", "3a", 0, 0, 0.1617], ["Ni", "3a", 0, 0, 0.4141], ["Ir", "3a", 0, 0, 0.7476]], "relaxed_in": "r²SCAN+rVV10", "starting_structure": "a calculated one from the Open Quantum Materials Database"}, "values": {"magnetic_order": "ferromagnetic", "kind_of_order_is_decided_in_this_method": false, "net_moment_μB_per_formula_unit": 0.66, "magnetisation_T": 0.058, "site_moments_μB": {"Ba1": 0.04, "Ba2": 0.04, "Ni": 0.08}, "spin_polarisation_at_fermi_level_percent": 35, "with_spin_orbit": {"net_spin_moment_μB_per_formula_unit": 0.68}, "without_it_on_the_same_k_points": {"net_spin_moment_μB_per_formula_unit": 0.66}, "list_of_orders": [{"order": "parallel spins", "energy_meV_per_magnetic_atom": 0}, {"order": "no moments", "energy_meV_per_magnetic_atom": 42}]}, "ground_state": {"method": "r²SCAN+rVV10", "program": "dft", "energy_above_hull_meV_per_atom": 16}, "notes_on_the_results": {"notes": ["By their coarse meshes of k-points, the list's energies can be several meV off.", "In a separate calculation of its elastic constants at 0 K, a strain lowered the structure's energy, so it came out mechanically unstable. These values are for it undistorted.", "The magnetic order is undecided, since a rougher run with opposed spins, which are slight within the atomic spheres, ended near or below parallel spins and wasn't followed up. The values are for the lowest of the other states.", "No state is clearly lower than this one, of those found from five collinear starts. The list's distances and energies, per Ni, are from rougher runs with fewer k-points, on the structure relaxed from parallel spins. With the two compared states relaxed and with the full k-points, the best other state lies 35 meV per Ni higher. Most of the moment lies outside the spheres of the atoms that count as magnetic, so these energies aren't couplings between those atoms' spins. One rougher run, whose opposed spins are slight within the atomic spheres, ended 1.3 meV per Ni above parallel spins, and isn't counted among the other states. So parallel spins may lead by less or not at all.", "Spin–orbit coupling takes the ground state's density of states at the Fermi level from 0.36 to 0.45 per eV per atom."]}}